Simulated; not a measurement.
{"formula": "Ge7Si9", "space_group": "Pm", "property": "point defect", "of": {"defect": "Ga on Ge's site", "site": ["Ge", "1a", 0.6266, 0, 0.6267]}, "method": {"name": "HSE06 supercell at one k-point, with the atoms held where r²SCAN left them after a search in PBEsol, and corrected for its size", "program": "VASP 6.6.1, with our DFT code for the band gap and the permittivities, and pydefect 0.10.1 for the correction"}, "notes": ["Only the nearest neighbours are listed, so longer bonds may be left out.", "A shallow level's depth isn't the hybrid's own, since the model takes its mass and permittivity from the study in r²SCAN."], "caution": "Some of these results are doubtful; see the notes after them.", "values": {"host_band_gap_eV": 0.99, "stable_charges": [0, -1], "transition_levels": [{"charges": "0/-1", "above_valence_band_eV": 0.02, "below_conduction_band_eV": 0.97, "kind": "shallow acceptor"}]}, "structure": {"cell": {"a": 11.069, "b": 3.915, "c": 15.656, "beta": 90}, "sites": [["Ge", "1a", 0, 0, 0], ["Ge", "1a", 0.0033, 0, 0.4967], ["Ge", "1a", 0.0076, 0, 0.2487], ["Ge", "1a", 0.1261, 0, 0.6267], ["Ge", "1a", 0.1308, 0, 0.8733], ["Ge", "1a", 0.4998, 0, 0.4986], ["Ge", "1a", 0.6266, 0, 0.6267], ["Ge", "1a", 0.6306, 0, 0.3724], ["Ge", "1b", 0.253, 0.5, 0.1226], ["Ge", "1b", 0.2568, 0.5, 0.6262], ["Ge", "1b", 0.3813, 0.5, 0.2502], ["Ge", "1b", 0.3837, 0.5, 0.9964], ["Ge", "1b", 0.7574, 0.5, 0.625], ["Ge", "1b", 0.8768, 0.5, 0.2483], ["Si", "1a", 0.1286, 0, 0.1228], ["Si", "1a", 0.1329, 0, 0.3737], ["Si", "1a", 0.5038, 0, 0.7532], ["Si", "1a", 0.5066, 0, 0.2467], ["Si", "1a", 0.5094, 0, 0.9981], ["Si", "1a", 0.6292, 0, 0.123], ["Si", "1a", 0.6314, 0, 0.8745], ["Si", "1a", 1.0005, 0, 0.7511], ["Si", "1b", 0.2536, 0.5, 0.3751], ["Si", "1b", 0.2565, 0.5, 0.8725], ["Si", "1b", 0.3753, 0.5, 0.4983], ["Si", "1b", 0.3824, 0.5, 0.7516], ["Si", "1b", 0.751, 0.5, 0.1225], ["Si", "1b", 0.7534, 0.5, 0.874], ["Si", "1b", 0.7551, 0.5, 0.3749], ["Si", "1b", 0.8739, 0.5, 0.9989], ["Si", "1b", 0.8781, 0.5, 0.4972], ["Si", "1b", 0.8799, 0.5, 0.7521]], "relaxed_in": "r²SCAN", "starting_structure": "a calculated one from the Open Quantum Materials Database"}, "ground_state": {"method": "r²SCAN", "program": "our DFT code", "energy_above_hull_meV_per_atom": 9, "magnetic_order": "none"}, "notes_on_the_results": {"notes": ["Charges from +1 to −1 were calculated, in a supercell of 96 atoms whose images lie 11.1 Å apart. There, at one mean-value k-point, away from Γ, VASP relaxed ten defect structures with PBEsol, and then, with r²SCAN, the best at each charge that the defect held. A relaxation stops, often at its first step in the second functional, once it is predicted to gain under 4 meV more in the first or 8 meV in the second, and that gain is counted. One that runs out of steps may have up to 50 meV left. The size correction (after Kumagai and Oba) uses a static permittivity of 13.1. Of three sites it is on the one that is lowest at a charge of −1, by 0.07 and 0.09 eV in PBEsol. Its other charges were started only there, and on another site its levels may differ. Of the 14 sites that Ge has, only three were calculated.", "VASP then ran HSE06 on two of the defect's structures and on the perfect cell, with the atoms held. Those are the states that were stable in r²SCAN or might become so, and the hybrid hasn't tested any other charge. The valence-band top is the perfect cell's highest level, moved by r²SCAN's step from its k-point to the true top, and the gap of 1.0 eV is HSE06's by our DFT code.", "As the Fermi level rises through the gap, the defect's charge goes from 0 to −1. (0/−1) is shallow: no deeper state of its hole was found, and a hydrogen-like model with a calculated band mass of 0.25 free-electron masses binds it by roughly 0.02 eV. No positive state was found to be stable in the gap.", "Counting from the valence-band top, the study from r²SCAN's energies, in the same gap, has (0/−1) shallow, about 0.02 eV from the valence-band top by a hydrogen-like model.", "At a charge of −1, it has 1 Si at 2.39 Å and 3 Ge at 2.41 Å, where Ge had 1 Si at 2.40 Å and 3 Ge at 2.44 Å.", "In HSE06 some of the charge is in a band at a charge of 0, so that state is left out.", "These further numbers aren't settled. A state at a charge of 0 isn't counted, since some of the charge is in a band. If it is counted, then by HSE06's own states, at 0 and −1, (0/−1) lies 0.11 eV above the valence-band top. The energy of so spread a hole depends on the cell. At its one k-point, the perfect crystal's highest filled level lies 0.15 eV below the valence-band top, and the hole gains up to 0.06 eV by exchange with itself.", "The remaining notes are on the crystal's structure and ground state.", "At its size, the gap in r²SCAN is typically 20 to 40% too narrow, by our tests, and can be under half the real one."], "on_the_method": {"known_error": "Only two deep acceptors' levels were checked, which were 0.06 and 0.13 eV deeper than measured."}}, "run_times": {"this_property": ["Our DFT code, r²SCAN single point (32 atoms, 12 k-points): 28 s on 4 vCPUs (Intel Xeon).", "Our DFT code, HSE06 single point with band energies (32 atoms, 18 k-points, bands at 5 k-points): 6.2 min on 32 vCPUs (Intel Xeon).", "Our DFT code, r²SCAN single point with band energies (32 atoms, 36 k-points, bands at 4 k-points): 14 s on 16 vCPUs (Intel Xeon).", "Our DFT code, r²SCAN DFPT Γ-point phonons, permittivity and Born charges with their ground state (32 atoms, 36 k-points, 144-point k-mesh for the field's response in a reduced basis): 2.4 h on 16 vCPUs (Intel Xeon).", "Our DFT code, r²SCAN DFPT permittivity and Born charges with their ground state (32 atoms, 162 k-points, 384-point k-mesh for the density and further k-points of its own for the field's response): 10 min on 32 vCPUs (Intel Xeon).", "pydefect, finite-size charge corrections, 10 runs: 2 s each on 4 vCPUs (AMD EPYC), summing to 20 s.", "Its runs, timed or not, include those on the perfect crystal, and the semilocal search for the defect's structures."]}}